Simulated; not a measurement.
{"formula": "Dy2Co7B3", "space_group": "P6/mmm", "property": "electric field gradients and quadrupole couplings", "method": {"name": "r²SCAN", "program": "our DFT code", "known_error": "In our tests on 74 crystals, none a known magnet or with a U, 83 quadrupole couplings lay typically 10% from the measured ones, but small ones can be far off, and in four salts with nearly degenerate d orbitals Fe's Mössbauer splittings were mostly 1.6 to 3 times too large."}, "notes": ["The gradients are for atoms at rest. Vzz is the tensor's principal value of largest size. A coupling is the size of eQVzz/h, for the isotope's tabulated quadrupole moment Q (Stone, IAEA, INDC(NDS)-0833, 2021). A site's number counts its element's sites in the structure's order.", "The gradients are those of the magnetic state, whose order, uneven filling of the orbitals or slight distortion can give a site a gradient or an asymmetry that the structure's symmetry forbids. Where it makes a site's atoms differ, the largest is given. An NQR line leaves out the hyperfine field of that order, which would split it.", "In our tests on five metals of lanthanides with 4f in the core, each relaxed in both codes, our DFT code's and VASP's gradients at atoms other than the lanthanide and Pt differed by up to a quarter, and small ones and their asymmetries by more.", "Any hyperfine field from the 4f moments of Dy is left out.", "The remaining notes are on the crystal's structure and ground state.", "Dy is calculated as trivalent, with its 4f electrons held in the core, so their moment and levels are left out. Its PAW file is pslibrary's, regenerated with an added f projector that was set by agreement with VASP.", "r²SCAN puts the magnetic metals Cr, Fe and Co too low in energy beside many of their compounds, so one that has been made can seem unstable, most of all where that element is among its competing phases.", "r²SCAN can give a metal moments that are too large, or that the real one lacks, and can choose the wrong order."], "caution": "Some of these results are doubtful; see the notes after them.", "values": {"sites": {"Dy1": {"Vzz_1e21_V_per_m2": null}, "Dy2": {"Vzz_1e21_V_per_m2": null}, "Dy3": {"Vzz_1e21_V_per_m2": null}, "Co1": {"Vzz_1e21_V_per_m2": -4.91, "asymmetry": 0.0, "isotope": "59Co", "quadrupole_coupling_size_MHz": 49.8, "highest_NQR_line_MHz": 10.7}, "Co2": {"Vzz_1e21_V_per_m2": 1.02, "asymmetry": 0.09, "isotope": "59Co", "quadrupole_coupling_size_MHz": 10.3, "highest_NQR_line_MHz": 2.21}, "Co3": {"Vzz_1e21_V_per_m2": 2.79, "asymmetry": 0.93, "isotope": "59Co", "quadrupole_coupling_size_MHz": 28.3, "highest_NQR_line_MHz": 5.51}, "B1": {"Vzz_1e21_V_per_m2": -0.1, "asymmetry": 0.0, "Vzz_axis": "along c", "isotope": "11B", "quadrupole_coupling_size_MHz": 0.094, "highest_NQR_line_MHz": 0.047}, "B2": {"Vzz_1e21_V_per_m2": -0.32, "asymmetry": 0.0, "Vzz_axis": "along c", "isotope": "11B", "quadrupole_coupling_size_MHz": 0.312, "highest_NQR_line_MHz": 0.156}}}, "structure": {"cell": {"a": 5.02, "c": 12.584}, "sites": [["Dy", "1a", 0, 0, 0], ["Dy", "1b", 0, 0, 0.5], ["Dy", "2e", 0, 0, 0.2638], ["Co", "2c", "1/3", "2/3", 0], ["Co", "6i", 0.5, 0, 0.1534], ["Co", "6i", 0.5, 0, 0.3851], ["B", "2d", "1/3", "2/3", 0.5], ["B", "4h", "1/3", "2/3", 0.2706]], "relaxed_in": "r²SCAN", "starting_structure": "a measured one from the Crystallography Open Database"}, "ground_state": {"method": "r²SCAN", "program": "our DFT code", "energy_above_hull_meV_per_atom": 33, "magnetic_order_without_4f_moments": "ferromagnetic"}, "notes_on_the_results": {"notes": ["In 10²¹ V/m², Vzz comes out as +11.5 (asymmetry 0.00) at Dy1, +34.1 (asymmetry 0.00) at Dy2 and +22.7 (asymmetry 0.00) at Dy3. That isn't given as a value, since the 4f electrons are frozen as a round shell, which leaves out their own gradient.", "By Löwdin's projections, B1's p orbital along the axis of Vzz holds 0.91 electrons, and the two across it 0.93 each on average; B2's p orbital along the axis of Vzz holds 0.96 electrons, and the two across it 0.92 each on average. These counts move charge from anions to cations, so they compare only between sites with like neighbours, and to about 0.03 electron. In our tests an imbalance of under 0.2 electron followed the gradient poorly.", "At Co1, Co2 and Co3, a coarser mesh of k-points may change the gradient by up to a quarter, or by 0.04 × 10²¹ V/m² where it is small.", "Where the asymmetry is near 1, Vzz's sign and axis say little."]}, "run_times": {"this_property": ["Our DFT code, r²SCAN single point with electric field gradients, 2 runs (24 atoms, spin-polarised): 56 s (400 k-points) and 64 s (845 k-points) on 16 vCPUs (AMD EPYC).", "Our DFT code, r²SCAN single point (24 atoms, 400 k-points, spin-polarised): 67 s on 16 vCPUs (AMD EPYC).", "Together these used 50 vCPU-minutes."]}}